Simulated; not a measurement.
{"formula": "BaLa2Ni4Ga2", "space_group": "C2/m", "property": "electric field gradients and quadrupole couplings", "method": {"name": "r²SCAN", "program": "our DFT code", "known_error": "In our tests on 74 crystals, 83 quadrupole couplings of various elements lay typically 10% from the measured ones, and within 25% four times in five, though small ones can be far off."}, "notes": ["The gradients are for atoms at rest. Vzz is the tensor's principal value of largest size. A coupling is the size of eQVzz/h, for the isotope's tabulated quadrupole moment Q (Stone, IAEA, INDC(NDS)-0833, 2021). A site's number counts its element's sites in the structure's order."], "caution": "Some of these results are doubtful; see the notes after them.", "structure": {"cell": {"a": 10.978, "b": 4.209, "c": 8.098, "beta": 100}, "sites": [["Ba", "2a", 0, 0, 0], ["La", "4i", 0.3813, 0, 0.6135], ["Ni", "4i", 0.0949, 0, 0.6321], ["Ni", "4i", 0.2526, 0, 0.908], ["Ga", "4i", 0.317, 0, 0.2155]], "relaxed_in": "r²SCAN", "starting_structure": "a calculated one from the Open Quantum Materials Database"}, "values": {"sites": {"Ba": {"Vzz_1e21_V_per_m2": -19.7, "asymmetry": 0.26, "isotope": "137Ba", "quadrupole_coupling_size_MHz": 112, "highest_NQR_line_MHz": 56.8}, "La": {"Vzz_1e21_V_per_m2": 9.54, "asymmetry": 0.68, "isotope": "139La", "quadrupole_coupling_size_MHz": 47.5, "highest_NQR_line_MHz": 9.68}, "Ni1": {"Vzz_1e21_V_per_m2": 5.67, "asymmetry": 0.76, "isotope": "61Ni", "quadrupole_coupling_size_MHz": 22.2, "highest_NQR_line_MHz": 12.1}, "Ni2": {"Vzz_1e21_V_per_m2": 5.95, "asymmetry": 0.06, "isotope": "61Ni", "quadrupole_coupling_size_MHz": 23.3, "highest_NQR_line_MHz": 11.7}, "Ga": {"Vzz_1e21_V_per_m2": 9.06, "asymmetry": 0.3, "Vzz_axis": "at 85° to its shortest bond (to Ni)", "isotope": "69Ga", "quadrupole_coupling_size_MHz": 37.5, "highest_NQR_line_MHz": 19.0}}}, "ground_state": {"method": "r²SCAN", "program": "our DFT code", "energy_above_hull_meV_per_atom": 68, "magnetic_order": "none"}, "notes_on_the_results": {"notes": ["By Löwdin's projections, Ga's p orbital along the axis of Vzz holds 0.78 electrons, and the two across it 0.91 each on average. These counts move charge from anions to cations, so they compare only between sites with like neighbours, and to about 0.03 electron. In our tests an imbalance of under 0.2 electron followed the gradient poorly.", "The gradient at Ni1 and Ni2 is less sure than the known error says. In our repeats of gradients over 0.3 × 10²¹ V/m² that passed our other checks, our DFT code's and VASP's sizes differed by over a quarter at 17 of 48 sites of Ni and 12 of 44 of Ir, against 4% of all others.", "At Ba, La, Ni1 and Ni2, a coarser mesh of k-points may change the gradient by up to a quarter, or by 0.04 × 10²¹ V/m² where it is small."]}, "run_times": {"this_property": ["Our DFT code, r²SCAN single point with electric field gradients, 2 runs (9 atoms): 23 s (1,080 k-points) and 70 s (2,430 k-points) on 16 vCPUs (AMD EPYC).", "Our DFT code, r²SCAN single point (9 atoms, 480 k-points): 22 s on 16 vCPUs (AMD EPYC).", "Together these used 31 vCPU-minutes."]}}